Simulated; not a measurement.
{"formula": "VTe2", "space_group": "C2/m", "property": "plasma frequency and Fermi velocity", "method": {"name": "r²SCAN+rVV10", "program": "The DFT code and BoltzTraP2 26.3.1", "known_error": "In our tests on 28 metals, its plasma frequencies missed the measured ones by 13% in the median and were mostly too high, most of all in the magnets Fe and FeSn, at 1.7 and 2.6 times the measured."}, "notes": ["BoltzTraP2 interpolated the bands from 706 irreducible k-points. The sums over the Fermi surface are at 300 K, without spin–orbit coupling. The plasma frequency is Drude's, unscreened. All electrons are taken to have one mean free path λ, which isn't calculated. Correlations that make electrons heavier are left out.", "These are the figures of the magnetic order that is given, and can change much with that order.", "The remaining notes are on the crystal's structure and ground state.", "A real form can lie above another if it is made at high pressure or temperature. DFT can also misrank two forms, as r²SCAN puts rutile above anatase, and hcp Co above bcc.", "r²SCAN+rVV10 can give a metal moments that are too large, or that the real one lacks, and can choose the wrong order.", "r²SCAN's large moments on V made several metals' volumes over 5% too large in our tests."], "caution": "The crystal's structure or ground state is in some doubt; see the notes after the results.", "values": {"plasma_frequency_eV": 2.51, "rms_fermi_velocity_1e5_m_per_s": 3.46, "resistivity_times_mean_free_path_1e-16_ohm_m2": 33.6, "lowest_plasma_frequency_eV": 1.97, "highest_plasma_frequency_eV": 3.12, "resistivity_times_mean_free_path_along_best_axis_1e-16_ohm_m2": 21.9, "resistivity_times_mean_free_path_along_worst_axis_1e-16_ohm_m2": 46.9, "spin_polarisation_of_current_percent": -42}, "structure": {"cell": {"a": 14.32, "b": 3.788, "c": 9.067, "beta": 108.32}, "sites": [["V", "2a", 0, 0, 0], ["V", "4i", 0.3516, 0, 0.6946], ["Te", "4i", 0.0158, 0, 0.3064], ["Te", "4i", 0.2956, 0, 0.3733], ["Te", "4i", 0.3583, 0, 0.9842]], "relaxed_in": "r²SCAN+rVV10", "starting_structure": "a calculated one from the Materials Project"}, "ground_state": {"method": "r²SCAN+rVV10", "program": "dft", "energy_above_hull_meV_per_atom": 93, "magnetic_order": "ferromagnetic", "kind_of_order_is_decided_in_this_method": false}, "notes_on_the_results": {"notes": ["The plasma frequency is 3.12 eV along b, 2.28 at 16° from the normal to the ab plane and 1.97 at 16° from a, with a root mean square of 2.51.", "The resistivity times λ is 21.9 × 10⁻¹⁶ Ω m² along b, 44.7 at 3° from c and 46.9 at 3° from the normal to the bc plane, with a harmonic mean of 33.6.", "The mean plasma frequency is 1.35 eV for the majority spin and 2.11 eV for the minority spin, which add in squares. In these sums the two spins have 0.39 and 0.13 states per eV and atom, with root-mean-square velocities of 2.15 and 5.80 × 10⁵ m/s. With one relaxation time, the current's spin polarisation is 42%, in favour of the minority spin.", "The remaining notes are on the crystal's structure and ground state.", "The crystal lies 93 meV per atom above another structure of this formula, one built by analogy with a form of MnTe₂, in space group Pa-3.", "The magnetic order is undecided, since the lowest states are too close to rank with confidence."]}, "run_times": {"this_property": ["r²SCAN+rVV10 single point with band energies, 5 runs (9 atoms, 480 k-points, spin-polarised): from 69 s (bands at 104 k-points) to 2.0 min (bands at 262 k-points) on 16 vCPUs, summing to 7.5 min.", "BoltzTraP2, band interpolation and Boltzmann transport, 3 runs (9 atoms, 11 bands): from 5 s (104 irreducible k-points) to 6 s (706 irreducible k-points) on 4 vCPUs (AMD EPYC), summing to 17 s.", "Together these used 2.0 vCPU-hours."]}}